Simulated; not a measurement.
{"formula": "PtAg3", "space_group": "P-6m2", "property": "relaxed structure and formation energy", "method": {"name": "r²SCAN", "program": "dft", "known_error": "On alloys and other crystals with few anions or none in our tests, it missed measured formation enthalpies by 0.05 eV per atom and volumes by 1.5% on average. Its competing phases and elements may have used any of our builds. Put on one zero, their energies agreed within 0.13 meV per atom in nine of ten, but about one magnetic run in fifty ended in another state."}, "notes": ["A learned potential took the relaxation's first steps, and DFT finished it. No distortion of lower symmetry was looked for, except any that an order of spins or orbitals brings, so the crystal may be unstable against one.", "The values with spin–orbit coupling rest on a further run, with no atom moved. All the others leave it out.", "The hull is built from a list of measured and predicted phases of these elements, in the same method. Most of those were relaxed by a learned potential and then loosely by DFT, which in a few left the potential's cell as it was.", "In our tests the cohesive energies of 22 transition metals missed by 0.4 eV per atom on average, and a compound carries its elements' errors in proportion.", "The states at the Fermi level are averaged over about 0.1 eV.", "A label such as Ag1 counts that element's sites, in the structure's order.", "The formation energy is relative to fcc Pt and fcc Ag."], "values": {"formation_energy_eV_per_atom": -0.031, "energy_above_hull_meV_per_atom": 14, "cohesive_energy_eV_per_atom": 3.6, "band_gap_eV": 0.0, "states_at_fermi_level_per_eV_per_atom": 0.33, "unenhanced_sommerfeld_coefficient_mJ_per_K2_per_mol_of_atoms": 0.77, "density_g_per_cm3": 13.0, "volume_Å3_per_atom": 16.57, "magnetic_order": "none", "formation_energy_with_spin_orbit_eV_per_atom": -0.023, "band_gap_with_spin_orbit_eV": 0.0, "states_at_fermi_level_with_spin_orbit_per_eV_per_atom": 0.34, "dimensions_of_bonding": 3, "is_polar": false, "nearest_neighbours_Å": {"Ag–Ag": 2.83, "Pt–Pt": 2.83}, "neighbours": {"Pt": "6 Pt at 2.83 Å and 6 Ag at 2.88 Å [anticuboctahedron]", "Ag1": "12 Ag (6 at 2.83 and 6 at 2.91 Å) [anticuboctahedron]", "Ag2": "9 Ag (6 at 2.83 and 3 at 2.91 Å) and 3 Pt at 2.88 Å [anticuboctahedron]"}, "lowest_mixture_of_other_formulas": [{"formula": "PtAg2", "space_group": "P-3m1", "share_of_atoms": 0.6, "formation_energy_eV_per_atom": -0.057, "structure_is_from": "Alexandria"}, {"formula": "PtAg7", "space_group": "Fm-3m", "share_of_atoms": 0.4, "formation_energy_eV_per_atom": -0.026, "structure_is_from": "Alexandria"}], "energy_above_that_mixture_meV_per_atom": 14}, "structure": {"cell": {"a": 2.829, "c": 9.562}, "sites": [["Pt", "1a", 0, 0, 0], ["Ag", "1b", 0, 0, 0.5], ["Ag", "2h", "1/3", "2/3", 0.2479]], "relaxed_in": "r²SCAN", "before_relaxation": {"source": "a calculated one from the Alexandria database", "space_group": "P-6m2", "cell": {"a": 2.846, "c": 9.766}, "sites": [["Pt", "1a", 0, 0, 0], ["Ag", "1b", 0, 0, 0.5], ["Ag", "2h", "1/3", "2/3", 0.2463]]}}, "notes_on_the_results": {"notes": ["Another structure of this formula, one from the Materials Project in space group Pm-3m, lies 13 meV per atom above the crystal.", "No lower state came from starting with parallel or opposed spins. The first, coarse run had moments, which died in the relaxation."]}, "run_times": {"relaxation_and_ground_state": ["The learned potential PET-MAD, first guess at the structure, which DFT may not use (4 atoms): 13 s on 4 vCPUs (AMD EPYC).", "r²SCAN single point, 9 runs: from 5 s (4 atoms, 784 k-points, light settings) to 72 s (8 atoms, 392 k-points, spin-polarised, light settings) on 4 vCPUs (Intel Xeon), summing to 4.1 min.", "r²SCAN relaxation, 2 runs (4 atoms, 676 k-points, spin-polarised, 5 steps): 22 to 27 s each on 4 vCPUs (Intel Xeon).", "r²SCAN relaxation (4 atoms, 3,703 k-points, 6 steps): 14 s on 16 vCPUs (Intel Xeon).", "r²SCAN single point with band energies (4 atoms, 784 k-points, bands at 248 k-points): 35 s on 4 vCPUs (Intel Xeon).", "r²SCAN single point with density of states (4 atoms, 2,400 k-points): 39 s on 4 vCPUs (Intel Xeon).", "r²SCAN+SOC single point with density of states (4 atoms, 2,400 k-points): 30 s on 16 vCPUs (Intel Xeon).", "Together these used 37 vCPU-minutes."]}}